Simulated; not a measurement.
{"formula": "Ti6CoSn2", "space_group": "P-62m", "property": "Mössbauer parameters", "of": {"nucleus": "119Sn"}, "method": {"name": "r²SCAN", "program": "dft", "known_error": "In our tests its isomer shifts missed 27 measured ones by 0.12 mm/s on average, and its splittings were typically a quarter off, and too large for tin(II)."}, "notes": ["The parameters are for atoms at rest. Velocities are for the γ ray of 23.87 keV. The splitting has the sign of eQVzz, for the excited level's tabulated quadrupole moment Q of −132 mb (Stone, IAEA, INDC(NDS)-0833, 2021).", "The hyperfine field rests on the calculated magnetic order, leaves out its orbital and dipolar parts, and isn't given as a value. At Sb in Pd₂MnSb it was 15% too large (Phys. Rev. C 13, OSTI 7362589).", "The isomer shift is against CaSnO₃ or SnO₂, from the density at the nucleus by a straight line that is fitted to the measured shifts of 27 sites. How well it ranks similar crystals hasn't been tested.", "Spin–orbit coupling is left out, which can move the gradients at and beside Sn. In our tests it moved some heavy elements' by next to nothing, and Bi's in Bi₂Se₃ by over half.", "The gradients are those of the magnetic state, whose order, uneven filling of the orbitals or slight distortion can give a site a gradient or an asymmetry that the structure's symmetry forbids.", "The remaining notes are on the crystal's structure and ground state.", "r²SCAN puts the magnetic metals Cr, Fe and Co too low in energy beside many of their compounds, so one that has been made can seem unstable, most of all where that element is among its competing phases.", "r²SCAN can give a metal moments that are too large, or that the real one lacks, and can choose the wrong order."], "values": {"sites": {"Sn": {"isomer_shift_mm_per_s": 1.73, "quadrupole_splitting_mm_per_s": -1.53, "Vzz_1e21_V_per_m2": 18.5, "asymmetry": 0.02, "Vzz_axis": "along c", "contact_hyperfine_field_T": null}}}, "structure": {"cell": {"a": 7.526, "c": 3.211}, "sites": [["Ti", "3f", 0.3809, 0, 0], ["Ti", "3g", 0.7609, 0, 0.5], ["Co", "1a", 0, 0, 0], ["Sn", "2d", "1/3", "2/3", 0.5]], "relaxed_in": "r²SCAN", "starting_structure": "a calculated one from the Open Quantum Materials Database"}, "ground_state": {"method": "r²SCAN", "program": "dft", "energy_above_hull_meV_per_atom": 36, "magnetic_order": "antiferromagnetic"}, "notes_on_the_results": {"notes": ["At Sn the calculation gives a contact hyperfine field of zero.", "By Löwdin's projections, Sn's valence shell holds 1.40 s and 3.32 p electrons, of which the p orbital along the axis of Vzz holds 0.93 electrons, and the two across it 1.19 each on average. These counts move charge from anions to cations, so they compare only between sites with like neighbours, and to about 0.03 electron. In our tests such counts followed large changes of a gradient, but not always those of about 10%. In a few test crystals an s electron was worth about +3.6 mm/s of shift, and a p electron −0.4."]}, "run_times": {"this_property": ["r²SCAN single point with electric field gradients, 2 runs (18 atoms, spin-polarised): 84 s (300 k-points) and 2.0 min (600 k-points) on 16 vCPUs (AMD EPYC).", "r²SCAN single point (18 atoms, 300 k-points, spin-polarised): 1.9 min on 16 vCPUs (AMD EPYC).", "Together these used 85 vCPU-minutes."]}}